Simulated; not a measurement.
{"formula": "La2Pt3AuSi4", "space_group": "P-4m2", "property": "plasma frequency and Fermi velocity", "method": {"name": "r²SCAN", "program": "The DFT code and BoltzTraP2 26.3.1", "known_error": "In our tests on 28 metals, its plasma frequencies missed the measured ones by 13% in the median and were mostly too high, most of all in the magnets Fe and FeSn, at 1.7 and 2.6 times the measured."}, "notes": ["BoltzTraP2 interpolated the bands from 288 irreducible k-points. The sums over the Fermi surface are at 300 K, without spin–orbit coupling. The plasma frequency is Drude's, unscreened. All electrons are taken to have one mean free path λ, which isn't calculated. Correlations that make electrons heavier are left out."], "structure": {"cell": {"a": 4.329, "c": 9.92}, "sites": [["La", "2g", 0, 0.5, 0.2557], ["Pt", "1a", 0, 0, 0], ["Pt", "2g", 0, 0.5, 0.6168], ["Au", "1b", 0.5, 0.5, 0], ["Si", "1c", 0.5, 0.5, 0.5], ["Si", "1d", 0, 0, 0.5], ["Si", "2g", 0, 0.5, 0.8643]], "relaxed_in": "r²SCAN", "starting_structure": "a calculated one from the Alexandria database"}, "values": {"plasma_frequency_eV": 4.81, "rms_fermi_velocity_1e5_m_per_s": 6.5, "resistivity_times_mean_free_path_1e-16_ohm_m2": 14.1, "lowest_plasma_frequency_eV": 3.36, "highest_plasma_frequency_eV": 5.39, "resistivity_times_mean_free_path_along_best_axis_1e-16_ohm_m2": 11.6, "resistivity_times_mean_free_path_along_worst_axis_1e-16_ohm_m2": 25.1}, "ground_state": {"method": "r²SCAN", "program": "dft", "energy_above_hull_meV_per_atom": 12, "magnetic_order": "none"}, "notes_on_the_results": {"notes": ["The plasma frequency is 5.39 eV in the ab plane and 3.36 along c, with a root mean square of 4.81. On their own k-mesh, these sums have 0.39 states per eV and atom at the Fermi level.", "The resistivity times λ is 11.6 × 10⁻¹⁶ Ω m² in the ab plane and 25.1 along c, with a harmonic mean of 14.1."]}, "run_times": {"this_property": ["r²SCAN single point with band energies (10 atoms, 256 k-points, bands at 50 k-points): 22 s on 4 vCPUs (AMD EPYC).", "r²SCAN single point with band energies, 4 runs (10 atoms, 256 k-points): from 15 s (bands at 126 k-points) to 22 s (bands at 320 k-points) on 16 vCPUs (AMD EPYC), summing to 75 s.", "BoltzTraP2, band interpolation and Boltzmann transport, 3 runs (10 atoms, 6 bands): from 4 s (126 irreducible k-points) to 5 s (50 irreducible k-points) on 4 vCPUs (AMD EPYC), summing to 13 s.", "Together these used 22 vCPU-minutes."]}}